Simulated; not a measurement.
{"formula": "Ge3N4", "space_group": "P6_3/m", "property": "point defect", "of": {"defect": "N vacancy", "site": ["N", "6h", 0.3306, 0.3028, 0.25]}, "method": {"name": "r²SCAN supercell at one k-point, searched from several starting structures in PBEsol, corrected for its size, and set against HSE06's band edges", "program": "VASP 6.6.1, with our DFT code for the band edges and the permittivity, and pydefect 0.10.1 for the correction", "known_error": "Seven anion vacancies' levels were 0.6 eV from measured ones on average; formation energies were 0.5 eV off for Schottky and Frenkel pairs, nearly all in halides, and a like calculation of neutral oxygen vacancies was 0.8 eV off."}, "notes": ["The remaining notes are on the crystal's structure and ground state.", "The gap in r²SCAN is typically 20 to 30% too narrow, by our tests."], "caution": "Some of these results are doubtful; see the notes after them.", "structure": {"cell": {"a": 8.044, "c": 3.08}, "sites": [["Ge", "6h", 0.1714, 0.4063, 0.25], ["N", "2c", "1/3", "2/3", 0.25], ["N", "6h", 0.3306, 0.3028, 0.25]], "relaxed_in": "r²SCAN", "starting_structure": "a calculated one from the Materials Project"}, "values": {"host_band_gap_eV": 3.7, "stable_charges": [1, 0, -1, -2], "transition_levels": [{"charges": "+1/0", "above_valence_band_eV": 2.33, "below_conduction_band_eV": 1.37}, {"charges": "0/-1", "above_valence_band_eV": 2.38, "below_conduction_band_eV": 1.32}, {"charges": "-1/-2", "above_valence_band_eV": 3.53, "below_conduction_band_eV": 0.17}], "formation_energy_with_fermi_level_at_valence_band_top_eV": {"+1": 0.35, "0": 2.68, "-1": 5.07, "-2": 8.6, "-3": 12.5}, "formation_energy_with_fermi_level_in_mid_gap_eV": 2.21, "growth_for_these_energies": {"chemical_potentials_from_elements_at_0_K_eV": {"N": -0.29}, "in_equilibrium_with": ["elemental Ge"]}, "unpaired_electrons": {"+1": 0, "0": 1, "-1": 0, "-2": 1}, "capture_of_a_carrier": {"charge_before": 0, "captures": "hole", "zero_phonon_line_eV": 2.33, "relaxation_energy_eV": 1.17, "mean_phonon_energy_meV": 39, "huang_rhys_factor": null, "classical_barrier_to_nonradiative_capture_eV": 0.29, "emission_peak_if_radiative_eV": 1.16, "emission_width_at_300_K_eV": 0.63}}, "ground_state": {"method": "r²SCAN", "program": "our DFT code", "energy_above_hull_meV_per_atom": 0, "magnetic_order": "none"}, "notes_on_the_results": {"notes": ["Charges from +3 to −3 were calculated, in a supercell of 84 atoms whose images lie 10.1 Å apart. There, at one mean-value k-point, away from Γ, VASP relaxed 19 defect structures with PBEsol, and then, with r²SCAN, the best at each charge that the defect held. A relaxation stops, often at its first step in the second functional, once it is predicted to gain under 4 meV more in the first or 8 meV in the second, and that gain is counted. One that runs out of steps may have up to 50 meV left. The size correction (after Kumagai and Oba) uses a static permittivity of 9.2 to 9.4 by axis. Of two sites it is on the one that is lowest at a charge of +3, by 0.43 eV in PBEsol. Its other charges were started only there, and on another site its levels may differ.", "Aligned by the mean electrostatic potential, HSE06's valence-band top lies 0.63 eV below r²SCAN's, and its conduction-band bottom 0.33 eV above r²SCAN's, whose gap is 2.74 eV with the supercell's settings. Unless it is said below, a deep level stays put while those edges move, so its depth changes by that edge's shift.", "At a charge of +1, its 3 nearest Ge (at first 1.84 Å away) move by up to 0.8 Å outwards and 0.2 Å inwards. At a charge of 0, with one unpaired electron and 51% of the atoms' spin on two Ge, its 3 nearest Ge (at first 1.84 Å away) move by up to 0.3 Å inwards. At a charge of −1, its 3 nearest Ge (at first 1.84 Å away) move by 0.1 to 0.4 Å inwards. At a charge of −2, with one unpaired electron, its 3 nearest Ge (at first 1.84 Å away) move about 0.2 Å inwards.", "By these energies the crystal can't form from N₂ at 1000 K and 1 bar (−1.03 eV for N), so the growth that needs the least of that gas is taken, whether or not it is the best.", "At a charge of 0 the defect can capture a hole from the valence-band top, which frees 2.33 eV. The atoms then move, by 10.8 amu^½ Å in mass-weighted distance, and give 1.17 eV to phonons, so the emission peaks at 1.16 eV. Of that relaxation, 0.21 eV is the correction for the cell's size, mostly for the ions' polarisation beyond it. The motion and its forces are only those within the cell. By the forces that set off that motion, the phonons' mean energy is 39 meV, and so the Huang–Rhys factor is 30. That makes the band 0.50 eV wide at half its height in the cold, and 0.63 eV at 300 K. The two states' parabolas cross 0.29 eV up, which is the classical barrier to capture without light. Any error in HSE06's gap passes into these energies. Stiff modes rule the phonons' mean energy, and far softer ones the atoms' motion, so that Huang–Rhys factor can't be trusted. The hole is taken from its band's edge, though by this method it first traps itself in this crystal, by 0.29 eV, which would lower the zero-phonon line by as much. In our tests in GaN, this method's emission peaks were 0.15 to 0.9 eV too low.", "That near the conduction-band bottom, and at so high a charge, (−1/−2) may not lie in the gap at all, given the error of the correction for the cell's size.", "At a charge of −3, where it isn't stable, the last carriers may be the band's own, which only so small a cell holds near the defect. The size correction reaches 1.8 eV, so the energy at a charge of −3 is less sure. The level (−1/−2) lies inside r²SCAN's own conduction band, and would leave the gap if it moved with that edge to HSE06's. The charge 0 is stable by only 0.03 eV, which is within this method's error, so it may not be stable at all. HSE06 often makes so wide a gap too narrow, by a few tenths of an eV or, in the widest, by over 2 eV, so levels may lie further from one edge or both than is given, and one just inside the true gap may be missed. The edges' error also passes into the formation energies of charged states, and of those with a shallow or localised carrier."]}, "run_times": {"this_property": ["Our DFT code, r²SCAN single point (14 atoms, 72 k-points): 7 s on 4 vCPUs (AMD EPYC).", "Our DFT code, HSE06 single point (14 atoms, 72 k-points): 19 s on 16 vCPUs (AMD EPYC).", "Our DFT code, r²SCAN single point with band energies (14 atoms, 160 k-points, bands at 4 k-points): 11 s on 4 vCPUs (AMD EPYC).", "Our DFT code, r²SCAN DFPT Γ-point phonons, permittivity and Born charges with their ground state (14 atoms, 144 k-points, further k-points of its own for the field's response): 40 s on 16 vCPUs (AMD EPYC).", "pydefect, finite-size charge corrections, 22 runs: 2 to 3 s each on 4 vCPUs (AMD EPYC), summing to 53 s.", "Its runs, timed or not, include those on the perfect crystal, and any on an element, but not those behind its hull of competing phases."]}}